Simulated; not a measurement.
{"formula": "B4C", "space_group": "Cm", "property": "sound speeds, the Debye temperature, and rough estimates of the thermal conductivity", "method": {"name": "Christoffel's equation for sound, starting from the crystal as relaxed in BLYP", "program": "dft", "run_in": "BLYP", "by_quantity": ["Debye temperature, longitudinal speed of sound, transverse speed of sound: BLYP, from the elastic constants"], "in_general": "The elastic constants, from strained cells in the ground state's own method, give the speeds and the Debye temperature. Cahill's model gives the conductivity of a glass, and Slack's formula a rough one for the crystal, with no scattering calculated and the anharmonicity guessed from Poisson's ratio. In our test on 51 measured crystals, with r²SCAN's elastic constants, Slack's was typically off by a factor of 2.6, either way. The ground state's own program gives the stresses. Our own scripts fit the elastic constants to them, and apply the published formulas.", "caveats": ["Real boron carbide has mostly B₁₁C icosahedra and C–B–C chains, and is rhombohedral because the C takes different places in different icosahedra. In this ordered monoclinic model it always takes the same."]}, "structure": {"cell": {"a": 8.816, "b": 5.641, "c": 5.093, "beta": 118.94}, "sites": [["B", "2a", 0, 0, 0], ["B", "2a", 0.1861, 0, 0.6557], ["B", "2a", 0.3842, 0, 0.6306], ["B", "2a", 0.6944, 0, 0.8102], ["B", "4b", 0.0252, 0.1623, 0.3229], ["B", "4b", 0.133, 0.2563, 0.1195], ["B", "4b", 0.2516, 0.2537, 0.5133], ["B", "4b", 0.3577, 0.1612, 0.3055], ["C", "2a", 0.1967, 0, 0.9935], ["C", "2a", 0.5744, 0, 0.9243], ["C", "2a", 0.8161, 0, 0.7011]], "relaxed_in": "BLYP", "starting_structure": "a calculated one from the Materials Project"}, "values": {"longitudinal_sound_speed_of_a_polycrystal_in_km/s": 14.18, "shear_sound_speed_of_a_polycrystal_in_km/s": 9.06, "Debye_mean_of_the_sound_speeds_in_km/s": 9.93, "highest_sound_speed_in_any_direction_in_km/s": 14.97, "lowest_sound_speed_in_any_direction_in_km/s": 8.18, "acoustic_impedance_of_a_polycrystal_in_MRayl": 35.2, "Debye_temperature_from_the_elastic_constants_in_K": 1518, "least_lattice_thermal_conductivity_at_300_K_by_Cahill's_model_in_W/(m_K)": 1.85, "lattice_thermal_conductivity_at_300_K_by_Slack's_formula_in_W/(m_K)": 109.3}, "notes_on_the_results": {"notes": ["Sound, from the elastic constants by the DFT code's BLYP: in a polycrystal 14.18 km/s lengthwise and 9.06 in shear, from a bulk modulus of 227 GPa, a shear modulus of 204 GPa and a density of 2.48 g/cm³. Its acoustic impedance is 35.2 MRayl.", "The three waves' speeds in km/s are 14.17, 8.85 and 8.64 along a; 14.69, 9.63 and 8.18 along b; 13.90, 9.82 and 8.51 along c. Over all directions they range from 8.18 to 14.97.", "Debye temperature: 1518 K, from a mean speed of 9.93 km/s, which is over the single crystal's directions and weights the slowest waves most.", "Cahill's model gives 1.85 W/(m K) at 300 K for the conductivity that its lattice would have as a glass, which is roughly the least that it could have.", "Slack's formula gives 110 W/(m K) at 300 K, for 15 atoms in the primitive cell and a Grüneisen parameter of 1.13, which is only guessed from Poisson's ratio, 0.15. No scattering of phonons was calculated."]}, "run_times": {"this_calculation": ["BLYP relaxation in a fixed cell for the elastic constants, 9 runs (15 atoms, 150 k-points): from 3 s (2 steps) to 17 s (5 steps) on 16 vCPUs (Intel Xeon), summing to 85 s."]}}